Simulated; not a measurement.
{"property": "adsorption energy", "adsorbate": "C2H2", "adsorbate_name": "acetylene", "adsorbate_formula": "C2H2", "surface": "bare NiAl(110)", "series": ["Adsorption of the C2 hydrocarbons on bare NiAl(110), changing the order of the C–C bond", "Adsorption of C2H2 on bare silicides and aluminides, changing the compound"], "definition": "The energy of the slab with one adsorbate, less those of the relaxed clean slab and the free adsorbate, so that a negative one means binding. It has no zero-point, thermal or spin–orbit term.", "method": "Plane-wave PAW DFT, with a dipole correction and Gaussian smearing of 0.2 eV, extrapolated to none. r²SCAN+rVV10 relaxed the slabs at a cutoff of 570 eV with a shifted 2×2 mesh, and their energies are single points with a Γ-centred 3×3 mesh. rev-vdW-DF2, vdW-DF2 and RPBE each relaxed the lowest structure and its references again, with no search of its own (so a looser form may be lower in it) and with the slab scaled to its own lattice, at 510 eV (570 for vdW-DF2). The free adsorbate is in a box, at Γ with 0.01 eV of smearing. The DFT code's cutoffs are the middle of a smooth edge, and its single points have its search for lower electronic states. The slab's runs have no spin.", "slab": "The slab was cut from the bulk crystal, with 4 atomic layers. The lowest 2 are held at the bulk's places. Its cell has 32 Ni and 32 Al, and one adsorbate on one side, which is 1.08 per nm².", "search": "The learned potential PET-MAD with D3 and another learned potential proposed poses from 208 starts and 48 further moves. DFT took a few steps in 8 trials, and went on to relax 2. The search was for the whole molecule, and didn't look for its reactions, whose products may lie much lower. Starts were put in contact, so a barrier may lie between the gas and a structure here.", "known_errors": "Against 16 measured energies of NH₃ and small organic molecules on Cu, Ag, Au and Pt, r²SCAN+rVV10 failed our check. It missed them by 0.22 eV on average (31% of their mean), always binding too strongly, and changes between like cases by 0.22 eV (42%). The other methods' errors in the energies were 11% in rev-vdW-DF2, 34% in vdW-DF2 and 55% in RPBE (4 cases). Against the RPA on its own structures, on Cu, Ru, Mo and TiN, r²SCAN+rVV10 bound molecules more strongly by 0.42 eV on average (44%, in 38 cases), and atoms and radicals by 0.45 eV (12%, in 17). rev-vdW-DF2 did so by 21% and 13%. In 70 random cases, two searches that were at least as thorough as this one differed by over 0.05 eV in five (by up to 1.2 eV, or about 50%), and in a sixth only one of them found a minimum with the molecule whole. So a lower structure is missed in a few per cent or more. In 25 cases, 1.3 to 2 times the area moved the energy by 0.02 eV on average (1%), and 0.19 at most. On ten metallic faces two more held layers moved CO's and O's energies by 0.06 eV on average (2%), and by 0.13 at most.", "adsorption_energy_eV": {"r²SCAN+rVV10": -2.4, "rev-vdW-DF2": -2.15, "vdW-DF2": -1.19, "RPBE": -1.55}, "agreement": "The 4 functionals agree on the sign. They span 1.21 eV, or 50% of r²SCAN+rVV10's value.", "log10_of_the_desorption_rate_per_s": {"about": "Only an estimate, which takes the binding energy for the barrier. Its prefactor of 1e15 per second is assumed, and could be off by two or three powers of ten. Each 0.1 eV of error in the energy is about another, and r²SCAN+rVV10 mostly binds too strongly, so the true rate is probably higher, and may lie outside the range. A reaction may come first.", "150 °C": {"r²SCAN+rVV10": -14, "range_over_the_functionals": [-14, 1]}, "300 °C": {"r²SCAN+rVV10": -6, "range_over_the_functionals": [-6, 5]}}, "in_r²SCAN+rVV10": {"geometry": {"about": "A bond here is a distance within 0.4 Å of the sum of two covalent radii, or 0.3 Å with H.", "binding": "2 of its C are each bonded to 1 Al and 2 Ni of the surface.", "bonds_to_the_surface": {"adsorbate C (which had bonds to 1 C and 1 H) to surface Al": {"ang": [2.01, 2.01], "bond_index_ICOBI": [0.67, 0.67]}, "adsorbate C (which had bonds to 1 C and 1 H) to surface Ni": {"ang": [2.08, 2.08, 2.09, 2.09], "bond_index_ICOBI": [0.22, 0.22, 0.21, 0.21]}}, "height_of_its_lowest_C_over_the_outermost_Al_and_Ni_ang": 1.43, "its_most_changed_bonds_free_and_adsorbed_ang": {"C–C": [[1.198, 1.392]], "C–H": [[1.062, 1.094], [1.063, 1.094]]}, "largest_move_in_the_slab_but_for_H_ang": {"Ni": 0.27}, "shortest_distance_to_its_periodic_images_ang": 8.03}, "parts_of_the_energy_eV": {"straining_the_slab": 0.48, "straining_the_adsorbate": 3.3, "joining_the_two_in_those_shapes": -6.18}, "rVV10's_term_within_the_whole_eV": -0.22, "bader_charges_e": {"warning": "Some basins in these runs were ill defined or lay off the nuclei, so these charges are less sure than usual.", "net_on_the_adsorbate's_atoms": -1.57, "at_its_closest_bonds_before_and_after": {"surface Al": [1.51, 1.96], "adsorbate C (which had bonds to 1 C and 1 H)": [-0.16, -0.84], "surface Ni": [-1.81, -0.98]}}, "dipole_of_the_free_adsorbate_debye": 0.0, "work_function_clean_and_covered_eV": [4.87, 4.49], "d_band_centre_of_the_clean_site_from_the_fermi_level_eV": {"Ni": -1.65}, "vibrations": {"about": "Harmonic and unscaled. The slab is fixed but for atoms bonded to the adsorbate (unless 6.5 or more times as heavy as their partner), so some modes are partly the slab's. The zero-point change is with all of it fixed. The adsorbed list has only modes with over 12% of their kinetic energy on the adsorbate. Modes against the surface are rough, and those under 100 cm⁻¹ aren't listed.", "free_per_cm": [3516, 3416, 2059, 767, 765, 632, 631], "adsorbed_per_cm": [3043, 3025, 1290, 1199, 1018, 932, 767, 567, 524, 388, 337, 306, 300, 248, 210, 131], "change_of_zero_point_energy_on_adsorption_eV": 0.08}, "other_relaxed_structures": [{"binding": "2 of its C are each bonded to 2 Al and 1 Ni of the surface.", "closest_bonds": ["adsorbate C (which had bonds to 1 C and 1 H) to surface Ni, 1.96 Å", "adsorbate C (which had bonds to 1 C and 1 H) to surface Ni, 1.96 Å"], "energy_from_the_same_zero_eV": -2.36}], "structure": {"about": "In Å, from the slab's nearest atom, with z along the outward normal.", "cell_ang": [[11.43, 0.0, 0.0], [-5.715, 8.082, 0.0], [0.0, 0.0, 27.0]], "adsorbate": ["C -0.01 1.43 1.41", "C 0.00 2.83 1.41", "H -0.02 0.92 2.37", "H 0.01 3.34 2.37"], "nearest_atoms_of_the_slab": ["Al 0.00 0.00 0.00", "Al 0.00 4.26 0.00", "Ni -1.50 2.13 0.13", "Ni 1.49 2.13 0.13", "Al -2.88 0.10 0.04", "Al 2.88 4.16 0.04", "Al -2.88 4.16 0.05", "Al 2.88 0.10 0.05", "Al 0.00 2.13 -1.98", "Ni -1.41 0.11 -2.05"]}}, "as_the_other_functionals_relaxed_it": {"rev-vdW-DF2": {"lattice_longer_by_percent": 0.8, "bond_from_its_C_to_Al_ang": 2.02}, "vdW-DF2": {"lattice_longer_by_percent": 2.8, "bond_from_its_C_to_Al_ang": 2.02}, "RPBE": {"lattice_longer_by_percent": 2.1, "bond_from_its_C_to_Al_ang": 2.04}}, "orbital_levels_from_the_vacuum_eV": {"about": "An empty level within 1.2 eV of the vacuum is left out.", "r²SCAN+rVV10": {"free_adsorbate": {"highest_filled": -7.4}}}, "runs_below": "They are those on the slab with its adsorbate, and any that ran out of memory. The references' had like inputs, and are left out with their warnings. The first steps were stopped after six on purpose, which the DFT code can call a failure.", "run_times": ["relaxations with a learned potential, and not DFT (68 atoms): 16 s on one shared H100.", "search for poses with the learned potential PET-MAD-S 1.6.0 and D3 (68 atoms): 409 s on 16 vCPUs (Intel Xeon).", "r²SCAN+rVV10 first steps from several poses in the DFT code, 2 runs (68 atoms): 324 to 407 s each on 8 vCPUs (AMD EPYC).", "r²SCAN+rVV10 forces at displaced structures, for vibrations, in the DFT code (68 atoms): 4,871 s on 8 vCPUs (Intel Xeon).", "r²SCAN+rVV10 single point, 2 runs (68 atoms): 398 to 646 s each on 8 vCPUs (AMD EPYC, Intel Xeon).", "rev-vdW-DF2 relaxation (68 atoms): 60 s on 8 vCPUs (AMD EPYC).", "rev-vdW-DF2 single point (68 atoms): 49 s on 8 vCPUs (AMD EPYC).", "vdW-DF2 relaxation (68 atoms): 214 s on 8 vCPUs (Intel Xeon).", "vdW-DF2 single point (68 atoms): 75 s on 8 vCPUs (AMD EPYC).", "RPBE relaxation (68 atoms): 104 s on 8 vCPUs (Intel Xeon).", "RPBE single point (68 atoms): 49 s on 8 vCPUs (AMD EPYC)."]}